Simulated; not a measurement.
{"step": "Si–Si + HF → Si–F + H–Si", "site": "a vacancy of O", "place": "5.9 Å into the amorphous SiO₂ from interface 1, Si(001) under SiO₂", "stack": "SiO₂ on Si(001)", "series": ["the reactions of one O vacancy (at O201, a vacancy of O) in a stack of SiO₂ on Si(001), by the reagent", "the step Si–Si + HF → Si–F + H–Si, at the O vacancy of amorphous SiO₂ in a stack of SiO₂ on Si(001), by its depth at interface 1, Si(001) under SiO₂"], "model": "The clean cell has 258 atoms and is 12.2 × 12.2 Å in the plane. It repeats 18 Å of Si and 12 Å of amorphous SiO₂, with no vacuum. In the plane the Si has r²SCAN's lattice constant (a = 5.444 Å). The film is one small, fully bonded network of about 2.3 g/cm³, which stands in for the glass. The channel's atoms with one, two and three bonds to O number 2, 6 and 2 at interface 1, and 4, 5 and 2 at interface 2. The cell is one of 48 networks that were annealed by switching bonds under a model of springs, with six H atoms on chosen sorts of site. The learned potential PET-MAD relaxed the lowest, and r²SCAN chose among eight for a low energy, a clean gap, a small field in the channel and a usual density. The cell was aged until 47 anneals and pushes with PET-MAD proposed nothing that r²SCAN put 0.01 eV lower. r²SCAN then relaxed its atoms and its period. A real interface has many local structures, and this is only one.", "method": "Plane-wave PAW DFT in our DFT code, with waves that fade out about a cutoff of 510 eV and end at 561, the one k-point (¼, ¼, ¼) and 0.01 eV of Gaussian smearing. A model of springs sketched routes for this step, with its possible partners and the sides from which they meet. A learned potential followed those, and proposed 2 routes. The meta-GGA r²SCAN took a single point at each one's top, and relaxed the ends of each, with all atoms free in a fixed lattice. It ran a climbing-image nudged elastic band of five inner images on 2 of them, and the one with about the lowest top is given, with a preference for the named bonds and for low ends. The screened hybrid HSE06 then relaxed that route's ends and band again. The values in the double range-separated hybrid HISS are single points on HSE06's structures. The values in r²SCAN+rVV10 and the GGA RPBE are single points on r²SCAN's structures. The periodic images of each stage's fitted dipole are removed by this study's own model of layered dielectrics. Every functional's start, top and end were solved with a search for lower electronic states. This is one step at one site of one model, and another mechanism can be lower. The energies have no vibrations, tunnelling or temperature.", "known_errors": "Against 10 measured activation energies of H₂'s reaction with dangling bonds and of the H's loss, with zero-point terms, HSE06 was 0.35 eV off on average (16% of their size). That missed our marks, but beat predicting no change between like cases. The others' mean misses were: HISS 0.36 eV (17%), r²SCAN 0.39 eV (18%). At the Si and Ge of a channel, its barriers counted from H₂ in the gas were on average 0.33 eV too low (21%), and its energies to free an H atom 0.48 eV too high (18%). Some of the measured barriers count from H₂ dissolved in the oxide, which could move that first error by 0.1 eV (6%) either way. Those are all in Si, SiGe, SiC or SiO₂, and no other material's, passivant's or step's energy was checked. In 162 cases drawn at random, a wider search from another seed found a top over 0.1 eV lower in r²SCAN for 11, by up to 1.05 eV (65% of its barrier). In 124 cases, VASP's r²SCAN barrier on the same structures differed by 0.01 eV on average (0.9%). A site alone was relaxed once from the clean stack's structure, with no search for lower forms. ", "conventions": "The reaction energy is the end's less the start's. Each is this route's own local minimum, with the reactants or the products side by side, and their lowest form can lie well under it. Atoms keep their numbers in the clean stack, but for added ones and the site's own H, which follow those, and z runs across the layers. Each near atom is given in one periodic image, so a bond may cross the cell's edge. An IAO charge is an atom's charge in our DFT code's intrinsic atomic orbitals.", "bonds_in_HSE06": {"broken": ["Si146–Si164", "F259–H260"], "formed": ["Si146–F259", "Si164–H260"]}, "barrier_eV": {"HSE06": 0.8, "HISS": 0.86, "r²SCAN": 0.65, "r²SCAN+rVV10": 0.65, "RPBE": 0.6}, "reverse_barrier_eV": {"HSE06": 2.69, "HISS": 2.93, "r²SCAN": 2.61, "r²SCAN+rVV10": 2.59, "RPBE": 2.33}, "reaction_energy_eV": {"HSE06": -1.89, "HISS": -2.07, "r²SCAN": -1.96, "r²SCAN+rVV10": -1.93, "RPBE": -1.73}, "eV over the neutral site alone and HF in the gas": {"start": {"HSE06": 0.91, "HISS": 0.86, "r²SCAN": 0.66, "r²SCAN+rVV10": 0.49, "RPBE": 1.41}, "top": {"HSE06": 1.71, "HISS": 1.73, "r²SCAN": 1.31, "r²SCAN+rVV10": 1.15, "RPBE": 2.01}, "end": {"HSE06": -0.98, "HISS": -1.21, "r²SCAN": -1.3, "r²SCAN+rVV10": -1.44, "RPBE": -0.32}}, "agreement_of_the_functionals": {"spread_of_the_barrier": "0.26 eV, or 32% of HSE06's barrier", "all_give_the_reaction_energy_one_sign": true}, "paths": {"HSE06": {"distance_along_it_angstrom": [0.0, 1.76, 3.19, 4.61, 6.46, 8.22, 8.46], "uncorrected_energy_eV": [0.0, 0.8, -0.96, -1.43, -1.73, -1.88, -1.89], "lengths_angstrom": {"Si146–Si164": [2.37, 2.68, 3.12, 3.4, 3.56, 3.38, 3.37], "Si146–F259": [2.43, 2.31, 1.66, 1.6, 1.58, 1.59, 1.59], "Si164–H260": [3.11, 1.73, 1.45, 1.44, 1.44, 1.44, 1.44], "F259–H260": [0.97, 1.24, 1.94, 2.08, 2.16, 2.28, 2.29]}}, "r²SCAN": {"distance_along_it_angstrom": [0.0, 1.04, 1.92, 3.44, 5.06, 6.62, 8.35], "uncorrected_energy_eV": [0.0, 0.36, 0.65, -1.1, -1.59, -1.83, -1.96], "lengths_angstrom": {"Si146–Si164": [2.37, 2.44, 2.68, 3.09, 3.5, 3.55, 3.38], "Si146–F259": [2.44, 2.59, 2.36, 1.67, 1.6, 1.59, 1.59], "Si164–H260": [3.09, 2.19, 1.74, 1.46, 1.43, 1.45, 1.44], "F259–H260": [0.97, 0.94, 1.25, 1.98, 2.1, 2.19, 2.3]}}}, "hydrogen's_vibrations_in_r²SCAN": {"moving_atoms_with_all_others_held": ["H260"], "harmonic_modes_per_cm": {"start": [826, 1101, 2889], "top": ["714i", 936, 1771], "end": [787, 1058, 2433]}, "zero_point_energy_to_add_eV": {"barrier": {"H": -0.131, "D": -0.092}, "reverse_barrier": {"H": -0.097, "D": -0.069}, "reaction_energy": {"H": -0.033, "D": -0.024}}}, "rates": {"about": "Estimates as (kT/h) exp(−barrier/kT), with any zero-point term above, and with no entropy or tunnelling. They are for atoms that already lie as at that end, so the supply of a reactant isn't in them. A barrier under 0.15 eV has none, nor has a path with no top between its ends, or an end that is held or that lies over a dip. The isotope ratio is from the harmonic partition functions of the modes above. An error of 0.1 eV is a factor of 18 at 125 °C, and of 6 at 400 °C.", "forward at 125 °C": {"log10_per_second": {"HSE06": 4.5, "HISS": 3.7, "r²SCAN": 6.3, "r²SCAN+rVV10": 6.3, "RPBE": 7.0}, "spread_in_decades": 3.3, "rate_over_that_with_D_for_every_moving_H": 3.2}, "forward at 400 °C": {"log10_per_second": {"HSE06": 8.1, "HISS": 7.7, "r²SCAN": 9.3, "r²SCAN+rVV10": 9.3, "RPBE": 9.6}, "spread_in_decades": 1.9, "rate_over_that_with_D_for_every_moving_H": 2.1}, "reverse at 125 °C": {"log10_per_second": {"HSE06": -19.9, "HISS": -22.9, "r²SCAN": -18.9, "r²SCAN+rVV10": -18.6, "RPBE": -15.3}, "spread_in_decades": 7.6, "rate_over_that_with_D_for_every_moving_H": 2.4}, "reverse at 400 °C": {"log10_per_second": {"HSE06": -6.3, "HISS": -8.1, "r²SCAN": -5.7, "r²SCAN+rVV10": -5.5, "RPBE": -3.6}, "spread_in_decades": 4.5, "rate_over_that_with_D_for_every_moving_H": 1.8}}, "electrons_in_HSE06": {"gap of Si, eV": 1.13, "start": {"iao_charges": {"F259": -0.46, "H260": 0.43, "Si146": 1.37, "Si164": 1.4}, "localised orbitals over the valence edge of Si": [{"eV": -2.46, "spin": "both", "filling": 1.0, "largest_shares": {"Si164": 0.23, "Si146": 0.22, "O214": 0.11, "O226": 0.07}}]}, "top": {"iao_charges": {"F259": -0.6, "H260": 0.11, "Si146": 1.59, "Si164": 1.55}, "localised orbitals over the valence edge of Si": [{"eV": -2.92, "spin": "both", "filling": 1.0, "largest_shares": {"F259": 0.1, "H260": 0.08, "Si164": 0.04, "O214": 0.03}}, {"eV": -2.91, "spin": "both", "filling": 1.0, "largest_shares": {"F259": 0.15, "H260": 0.12, "Si164": 0.06, "O214": 0.04}}]}, "end": {"iao_charges": {"F259": -0.54, "H260": -0.21, "Si146": 1.87, "Si164": 1.62}}}, "ends_in_HSE06": {"start": [{"atom": "F259", "bonds_angstrom": {"H260": 0.965}}, {"atom": "H260", "bonds_angstrom": {"F259": 0.965}}, {"atom": "Si146", "bonds_angstrom": {"O244": 1.626, "O214": 1.636, "O219": 1.664, "Si164": 2.367}, "bond_angles_degrees": [100.6, 102.0, 102.9, 106.7, 111.7, 132.4]}, {"atom": "Si164", "bonds_angstrom": {"O248": 1.625, "O226": 1.627, "O245": 1.637, "Si146": 2.367}, "bond_angles_degrees": [102.0, 106.5, 108.0, 108.6, 110.1, 121.2]}], "end": [{"atom": "F259", "bonds_angstrom": {"Si146": 1.589}}, {"atom": "H260", "bonds_angstrom": {"Si164": 1.444}}, {"atom": "Si146", "bonds_angstrom": {"F259": 1.589, "O214": 1.604, "O219": 1.608, "O244": 1.615}, "bond_angles_degrees": [104.8, 106.9, 108.6, 109.5, 111.4, 115.1]}, {"atom": "Si164", "bonds_angstrom": {"H260": 1.444, "O248": 1.609, "O226": 1.613, "O245": 1.615}, "bond_angles_degrees": [100.3, 106.9, 107.1, 108.4, 114.0, 120.3]}]}, "near_atoms_in_HSE06_angstrom": {"start": {"H260": [-0.06, -0.81, -1.38], "F259": [-0.54, -1.04, -0.57], "Si146": [1.29, -0.4, 0.9], "Si164": [-0.34, 1.32, 0.88], "O245": [-1.43, 1.44, -0.34], "O244": [0.52, -1.53, 1.78], "O219": [2.09, -1.21, -0.31], "O248": [-1.16, 1.03, 2.25], "Si156": [-2.27, 0.76, -1.54], "O214": [2.51, 0.3, 1.74], "O226": [0.38, 2.77, 1.0], "O222": [0.94, -0.69, -2.48], "O203": [-1.33, 0.47, -2.81], "O198": [-2.99, -0.61, -1.07], "Si151": [1.89, -1.84, -1.78], "Si153": [0.01, 0.05, -3.58], "Si175": [0.26, -3.11, 1.6], "O186": [-0.61, -3.57, 0.32], "O200": [3.28, 1.66, -0.39], "O213": [0.97, -3.18, -1.78], "O221": [-1.7, -2.82, -1.98], "Si162": [-0.51, -3.69, -1.29], "Si142": [3.64, 1.27, 1.14], "Si145": [-3.11, -2.14, -1.57], "Si152": [0.82, 4.08, 0.17], "Si161": [-1.83, 0.99, 3.71], "O243": [1.77, 3.69, -1.07], "O246": [1.71, -3.79, 1.42], "Si165": [3.12, 2.9, -1.41], "O187": [-2.13, -0.52, 4.18]}, "top, those over 0.1 Å from the start": {"H260": [0.0, 0.0, 0.0], "F259": [-0.39, -1.0, -0.61], "Si146": [1.36, -0.54, 0.83], "Si164": [-0.47, 1.41, 0.88], "O245": [-1.61, 1.53, -0.26], "O219": [2.2, -1.27, -0.34], "O214": [2.38, 0.4, 1.65], "O222": [1.24, -0.6, -2.66], "O203": [-1.23, 0.52, -2.7]}, "end, those over 0.1 Å from the start": {"H260": [0.08, 0.63, 1.68], "F259": [0.85, 0.4, -0.47], "Si146": [1.53, -0.66, 0.51], "Si164": [-0.8, 1.67, 1.22], "O245": [-1.59, 1.52, -0.18], "O244": [0.38, -1.54, 1.23], "O219": [2.38, -1.62, -0.46], "O248": [-1.91, 1.64, 2.39], "Si156": [-2.21, 0.73, -1.43], "O214": [2.49, 0.16, 1.5], "O226": [0.07, 3.03, 1.18], "O222": [1.22, -0.94, -2.7], "O203": [-1.12, 0.38, -2.55], "O198": [-2.85, -0.65, -0.88], "Si151": [2.02, -2.11, -1.96], "Si153": [0.1, -0.09, -3.46], "Si175": [0.21, -3.14, 1.45], "O186": [-0.57, -3.8, 0.21], "O200": [3.51, 1.7, -0.4], "O213": [1.02, -3.39, -1.9], "O221": [-1.56, -2.69, -1.91], "Si162": [-0.48, -3.78, -1.41], "Si145": [-3.02, -2.14, -1.49], "Si152": [0.74, 4.15, 0.23], "Si161": [-2.18, 1.2, 3.91], "O243": [1.68, 3.51, -0.89], "O187": [-2.21, -0.39, 4.18]}}, "other_routes_in_r²SCAN": ["Its top lies 0.01 eV over the given one's, and in it Si146–H260 also forms, Si164–F259 also forms, Si146–F259 doesn't change as named and Si164–H260 doesn't change as named."], "run_times": ["r²SCAN relaxation in our DFT code (258 atoms): 66 s on 16 vCPUs (AMD EPYC).", "r²SCAN single point with a search for lower states in our DFT code, 5 runs (257 to 259 atoms): 119 to 561 s each on 16 vCPUs (AMD EPYC, Intel Xeon).", "sketches of the reaction's routes from a model of springs, 2 runs: 4 to 5 s each on 2 vCPUs (AMD EPYC).", "searches for saddles and their ends with a learned potential, and not DFT, 2 runs (259 atoms): 121 to 144 s each on one shared H100.", "r²SCAN single point in our DFT code, 7 runs (259 atoms): 37 to 86 s each on 16 vCPUs (AMD EPYC, AMD EPYC 9R45, Intel Xeon).", "r²SCAN relaxation of a reaction's end in our DFT code, 15 runs (257 to 259 atoms): 88 to 796 s each on 16 vCPUs (AMD EPYC, AMD EPYC 9755, Intel Xeon).", "r²SCAN elastic band in our DFT code, 6 runs (259 atoms): 941 to 4,804 s each on 16 vCPUs (AMD EPYC, Intel Xeon).", "HSE06 relaxation in our DFT code (258 atoms): 20 s on one H100.", "HSE06 single point with a search for lower states in our DFT code (258 atoms): 34 s on one H200.", "HSE06 relaxation of a reaction's end in our DFT code, 3 runs (257 to 259 atoms): 305 to 457 s each on 16 vCPUs (AMD EPYC, Intel Xeon).", "HSE06 elastic band in our DFT code (259 atoms): 116 s on one H100.", "HSE06 single point with a search for lower states in our DFT code, 4 runs (257 to 259 atoms): 537 to 754 s each on 32 vCPUs (AMD EPYC).", "HISS single point with a search for lower states in our DFT code, 4 runs (257 to 259 atoms): 793 to 1,520 s each on 32 vCPUs (AMD EPYC, Intel Xeon).", "HISS single point with a search for lower states in our DFT code (258 atoms): 60 s on one H200.", "RPBE single point with a search for lower states in our DFT code, 5 runs (257 to 259 atoms): 65 to 407 s each on 16 vCPUs (AMD EPYC, AMD EPYC 9755, Intel Xeon).", "r²SCAN+rVV10 single point with a search for lower states in our DFT code, 5 runs (257 to 259 atoms): 100 to 478 s each on 16 vCPUs (AMD EPYC, AMD EPYC 9755, Intel Xeon).", "r²SCAN displacements of hydrogen in our DFT code, 3 runs (259 atoms): 208 to 476 s each on 16 vCPUs (AMD EPYC, Intel Xeon, Intel Xeon 6975P-C).", "search of the reaction's routes with the learned potential PET-MAD (259 atoms): 907 s on 16 vCPUs (AMD EPYC)."]}